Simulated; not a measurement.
{"formula": "NaLiHg2Cl6", "space_group": "R-3", "property": "Bader charges", "method": {"name": "r²SCAN+rVV10, with Bader's analysis of the density", "program": "our DFT code", "known_error": "In our tests on over 100 crystals, our DFT code's and VASP's mean charges of an element differed by 0.01 e in the median, and by about 0.3 e at most, in perchlorates, where our DFT code's match a calculation with all the electrons."}, "notes": ["A Bader charge is not an oxidation state: in a salt it's usually smaller, and in an alloy it also counts how the atoms share the space.", "Our own script averages the atoms' charges, and gives any maximum of the density on a bond between two like atoms of a non-metal or metalloid to those atoms.", "The values leave out spin–orbit coupling.", "The remaining notes are on the crystal's structure and ground state.", "The gap of a halide in r²SCAN+rVV10 is typically 25 to 35% too narrow, by our tests."], "structure": {"cell": {"a": 6.758, "c": 17.691}, "sites": [["Na", "3a", 0, 0, 0], ["Li", "3b", 0, 0, 0.5], ["Hg", "6c", 0, 0, 0.2504], ["Cl", "18f", 0.0169, 0.37, 0.2483]], "relaxed_in": "r²SCAN+rVV10", "starting_structure": "a calculated one from the Alexandria database"}, "values": {"mean_charges_e": {"Na": 0.87, "Li": 0.91, "Hg": 0.92, "Cl": -0.6}, "mean_basin_volumes_Å3": {"Na": 8.6, "Li": 3.6, "Hg": 23.5, "Cl": 29.0}}, "ground_state": {"method": "r²SCAN+rVV10", "program": "our DFT code", "energy_above_hull_meV_per_atom": 30, "magnetic_order": "none"}, "run_times": {"this_property": ["Our DFT code, r²SCAN+rVV10 single point with Bader charges (10 atoms, 196 k-points): 21 s on 4 vCPUs (Intel Xeon)."]}}